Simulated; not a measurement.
{"material": "amorphous SiO₂/largely crystalline HfO₂ with an oxide layer of 75% Dy and 25% Lu", "family": "dipole layers between amorphous silica and largely crystalline hafnia", "design": {"dopant": "Dy", "codopant": "Lu", "share": 25}, "added_cations_1e14_per_cm2": {"Dy": 5.44, "Lu": 1.81}, "method": "Learned potentials made this structure. NEP89 quenched the two films, and PET-MAD relaxed them, and then, with every mass set to 25 u, melted the middle of the stack at 5000 K, held it at 3200 K for 4.5 ps, cooled it to 1400 K in 9 ps and then to 100 K, and relaxed it. r²SCAN in our DFT code at 500 eV (PAW, Γ point, dipole correction) then relaxed it for up to 12 steps, towards 0.12 eV/Å. Atoms tagged 0 stayed where the potentials put them, and those tagged 2 moved as one body. The undoped stacks' and crystalline oxides' values were calculated beforehand in our DFT code, with the same PAW files. A threshold shift is the vacuum step of a blank, which is the same stack with a layer of HfO₂, less this stack's. The learned potential is poor for open 4f shells, so it melted Y in place of Dy, and only the DFT relaxation tells the two apart. There Dy is trivalent, with its 4f electrons held in the core, so their levels are left out of the gap.", "check_against_measurements": "This method missed its check: for six elements, differences between mean shifts were 0.32 V off, where 0.25 was allowed and predicting no change gives 0.44. That supports a large change's direction, and not its size. The other quantities are unchecked. Measured with Dy alone, in other stacks: about −0.25 V from a 1 nm cap, of which an unknown share reached the interface (Van Elshocht et al., Journal of Vacuum Science and Technology B 27, 209, 2009). No measured shift was compared for Lu.", "limits": "There is no silicon channel, gate metal or fixed charge, and the layer was put at the interface by hand. The potentials have no explicit long-range electrostatics. PET-MAD's energies favour large dipoles more than r²SCAN's do, so it probably exaggerates differences between layers. The slab's free faces can set its gap. The melt's height is fixed by an assumed volume for each oxide, which the added thickness mostly repeats.", "note": "This is one small glass. Its step scatters from glass to glass by 0.6 to 1.2 V, depending on the layer, so only the mean of many is a prediction. A state's shares are as our DFT code divides it among the atoms, and another division would give other shares.", "caution": "Some of these results are doubtful; see the notes after them.", "zero_of_the_shifts": "The blank only adds HfO₂ to HfO₂, which should shift nothing, yet its vacuum step lies 0.26 ± 0.05 V from that of the stack with no layer, for an unknown cause. So the zero of these shifts is unsure by about that much, and those from the blank were mostly more negative than the measured ones.", "threshold_shift_of_all_cells_V": {"mean": -0.38, "standard_error": 0.07, "cells": 128, "mean_from_the_stack_with_no_layer": -0.116}, "r2SCAN": {"vacuum_step_hafnia_less_silica_eV": -0.102, "slab_gap_eV": 4.076, "highest_filled_state_shares": {"O": 0.79, "Si": 0.0, "Hf": 0.02, "Lu": 0.17, "Dy": 0.01}, "lowest_empty_state_shares": {"O": 0.69, "Si": 0.18, "Hf": 0.02, "Lu": 0.01, "Dy": 0.1}, "threshold_shift_V": -1.486, "largest_force_left_eV_per_angstrom": 0.375, "dopants": {"Dy": {"effective_coordination_number": 4.71, "oxygen_bond_angstrom": 2.244, "share_of_its_oxygens_on_Si": 0.46, "share_of_its_oxygens_on_Hf": 0.54}, "Lu": {"effective_coordination_number": 5.06, "oxygen_bond_angstrom": 2.139, "share_of_its_oxygens_on_Si": 0.0, "share_of_its_oxygens_on_Hf": 0.78}}, "Si_O_Si_bridges": 43, "oxygens_on_one_Si": 10, "O_O_bonds": 0}, "structure_from_the_learned_potentials": {"cell_angstrom": [10.5, 10.5, 29.0], "elements": "O Si O O Si O O O O O O O Si Si O O Si Si O O Si O O O O O O Si Si O Si Si O Si Si Si O Si O O O Si Si O O O O O Si Si O O Si Si O O O O O O Si O O O O Si O O O O Si O O O O Hf O O Hf O O O O O O O Hf O O O O O O Hf O O O O Hf O O O Hf Hf O O Hf Hf O O O O O O O O Hf O Hf O Hf Hf O Hf O Hf O Hf O Hf Hf O Hf O O Hf O Hf Hf O O Hf O Hf O O O Lu O O Dy Dy O O Lu O O Dy O Dy Dy O Dy O", "tags": "11101010001001110000010010011111101100010101111100010010000101001011001012222211221111222121212211221211112221111112122212222121211121212221121111111111111111111111", "positions_angstrom": [[1.815, 5.486, 9.676], [2.348, 10.015, 14.166], [10.408, 1.18, 10.258], [10.174, 3.996, 5.273], [5.898, 1.594, 11.827], [6.128, 1.006, 5.751], [5.676, 1.746, 10.21], [4.032, 7.667, 8.374], [0.287, 7.834, 7.589], [8.171, 8.088, 7.938], [5.757, 10.465, 12.188], [9.475, 1.37, 5.664], [5.433, 10.312, 6.645], [2.668, 4.151, 9.381], [0.51, 6.4, 11.81], [9.622, 9.06, 9.919], [9.619, 8.668, 8.338], [2.504, 10.096, 6.907], [2.319, 4.42, 5.651], [2.261, 8.677, 6.104], [0.765, 8.012, 6.044], [7.021, 7.073, 10.04], [1.303, 0.606, 6.534], [10.314, 9.224, 5.434], [7.734, 6.281, 12.525], [5.412, 8.695, 6.328], [7.575, 3.194, 5.575], [1.736, 6.618, 10.839], [4.739, 9.239, 12.026], [3.531, 3.997, 10.781], [6.545, 6.721, 11.546], [9.23, 0.068, 10.486], [9.917, 3.948, 9.903], [4.936, 7.294, 7.07], [4.072, 5.167, 11.806], [0.413, 2.689, 10.38], [6.409, 2.52, 7.877], [6.594, 1.3, 8.938], [6.242, 6.45, 7.517], [1.717, 2.835, 9.404], [8.523, 5.543, 8.497], [9.721, 10.148, 13.594], [10.264, 0.127, 6.318], [7.955, 0.767, 9.715], [0.661, 3.149, 11.9], [3.477, 9.203, 13.121], [5.59, 5.413, 11.397], [5.625, 7.878, 12.262], [9.132, 2.937, 5.981], [0.816, 5.0, 5.905], [6.099, 10.469, 8.128], [1.872, 8.02, 10.072], [6.217, 2.586, 6.252], [9.75, 4.507, 8.37], [2.329, 8.938, 15.359], [9.269, 3.171, 7.585], [0.504, 5.069, 7.503], [4.152, 6.164, 6.194], [0.719, 6.55, 5.341], [4.156, 9.234, 10.52], [3.755, 4.588, 6.424], [1.596, 3.43, 14.659], [2.544, 9.824, 8.499], [3.454, 4.271, 7.988], [0.875, 10.2, 13.444], [7.463, 6.754, 8.51], [4.69, 2.22, 12.713], [7.175, 2.238, 12.539], [3.888, 0.28, 6.504], [4.923, 3.544, 5.926], [3.187, 8.651, 9.374], [9.679, 10.195, 7.781], [9.403, 5.246, 14.388], [2.955, 2.377, 21.707], [0.229, 2.369, 21.902], [4.359, 7.619, 22.197], [2.987, 0.62, 23.658], [8.239, 0.621, 23.658], [5.883, 4.306, 17.196], [6.447, 0.583, 16.145], [0.223, 5.866, 21.906], [8.233, 4.12, 23.673], [1.453, 9.699, 18.648], [4.391, 4.032, 20.062], [7.039, 7.83, 18.895], [4.268, 7.603, 20.15], [9.606, 4.116, 22.198], [2.983, 4.118, 23.668], [0.548, 0.614, 23.717], [3.184, 6.547, 11.646], [2.946, 5.863, 21.71], [9.899, 5.737, 17.759], [8.196, 5.863, 21.712], [3.368, 5.833, 19.542], [8.206, 2.379, 21.712], [0.23, 9.364, 21.898], [9.361, 7.642, 20.013], [4.063, 0.573, 20.016], [1.697, 2.368, 23.29], [8.236, 7.617, 23.663], [7.068, 8.331, 15.988], [5.794, 7.623, 23.727], [3.182, 9.189, 19.497], [8.168, 9.95, 15.915], [6.883, 4.174, 15.416], [9.212, 4.178, 20.12], [4.359, 4.12, 22.197], [6.948, 2.372, 23.294], [5.475, 9.368, 21.905], [9.445, 0.47, 20.065], [3.608, 1.674, 17.846], [6.253, 2.51, 18.073], [1.192, 1.984, 19.365], [1.99, 4.41, 19.758], [4.591, 9.235, 17.922], [0.544, 7.617, 23.722], [5.407, 0.687, 17.951], [5.799, 0.62, 23.72], [9.611, 7.615, 22.194], [5.792, 4.12, 23.726], [8.255, 9.343, 19.617], [4.365, 0.622, 22.193], [2.984, 7.616, 23.665], [6.943, 5.869, 23.297], [5.48, 2.372, 21.904], [3.062, 2.527, 19.64], [5.472, 5.871, 21.911], [0.129, 0.732, 18.277], [2.953, 9.367, 21.709], [8.306, 6.059, 19.043], [5.69, 7.527, 17.303], [9.241, 9.656, 17.625], [1.696, 9.364, 23.29], [2.916, 1.005, 14.426], [8.205, 9.367, 21.71], [7.825, 2.606, 19.49], [0.542, 4.115, 23.724], [9.616, 0.616, 22.192], [6.946, 9.368, 23.292], [7.188, 6.016, 17.156], [5.101, 6.796, 15.44], [1.692, 5.864, 23.294], [6.906, 0.396, 19.272], [2.525, 2.329, 16.155], [3.703, 4.799, 13.314], [4.643, 5.799, 17.92], [9.112, 10.278, 12.077], [0.45, 4.836, 15.767], [2.305, 7.305, 18.592], [8.968, 0.753, 14.548], [9.56, 4.948, 12.333], [2.619, 2.799, 12.961], [1.644, 6.473, 15.667], [1.023, 1.029, 16.559], [0.275, 3.93, 18.777], [1.651, 3.761, 17.183], [9.276, 8.832, 14.492], [1.026, 8.051, 17.075], [9.229, 2.354, 18.121], [3.292, 6.932, 14.397], [6.153, 2.35, 14.589], [4.51, 3.154, 15.92], [7.507, 6.282, 14.916], [7.037, 4.467, 19.078]]}, "structure_after_r2SCAN": {"cell_angstrom": [10.5, 10.5, 29.0], "elements": "O Si O O Si O O O O O O O Si Si O O Si Si O O Si O O O O O O Si Si O Si Si O Si Si Si O Si O O O Si Si O O O O O Si Si O O Si Si O O O O O O Si O O O O Si O O O O Si O O O O Hf O O Hf O O O O O O O Hf O O O O O O Hf O O O O Hf O O O Hf Hf O O Hf Hf O O O O O O O O Hf O Hf O Hf Hf O Hf O Hf O Hf O Hf Hf O Hf O O Hf O Hf Hf O O Hf O Hf O O O Lu O O Dy Dy O O Lu O O Dy O Dy Dy O Dy O", "tags": "11101010001001110000010010011111101100010101111100010010000101001011001012222211221111222121212211221211112221111112122212222121211121212221121111111111111111111111", "positions_angstrom": [[1.822, 5.437, 9.705], [2.461, 9.783, 14.092], [10.442, 1.175, 10.149], [10.174, 3.996, 5.273], [6.004, 1.528, 11.809], [6.128, 1.006, 5.751], [5.68, 1.703, 10.209], [4.032, 7.667, 8.374], [0.287, 7.834, 7.589], [8.171, 8.088, 7.938], [5.757, 10.418, 12.212], [9.475, 1.37, 5.664], [5.433, 10.312, 6.645], [2.708, 4.127, 9.391], [0.777, 6.418, 11.93], [9.63, 9.053, 9.909], [9.619, 8.668, 8.338], [2.504, 10.096, 6.907], [2.319, 4.42, 5.651], [2.261, 8.677, 6.104], [0.765, 8.012, 6.044], [7.037, 6.992, 10.047], [1.303, 0.606, 6.534], [10.314, 9.224, 5.434], [7.933, 6.161, 12.498], [5.412, 8.695, 6.328], [7.575, 3.194, 5.575], [1.912, 6.606, 10.844], [4.83, 9.121, 11.993], [3.656, 3.934, 10.715], [6.683, 6.609, 11.588], [9.26, 0.086, 10.436], [9.967, 3.934, 9.887], [4.936, 7.294, 7.07], [4.174, 5.09, 11.783], [0.473, 2.664, 10.332], [6.409, 2.52, 7.877], [6.594, 1.3, 8.938], [6.242, 6.45, 7.517], [1.767, 2.807, 9.35], [8.523, 5.543, 8.497], [9.838, 10.078, 13.501], [10.264, 0.127, 6.318], [7.977, 0.767, 9.665], [0.789, 3.096, 11.842], [3.551, 8.948, 13.015], [5.75, 5.271, 11.548], [5.8, 7.82, 12.239], [9.132, 2.937, 5.981], [0.816, 5.0, 5.905], [6.099, 10.469, 8.128], [1.924, 8.014, 10.074], [6.217, 2.586, 6.252], [9.75, 4.507, 8.37], [2.416, 8.663, 15.225], [9.269, 3.171, 7.585], [0.504, 5.069, 7.503], [4.152, 6.164, 6.194], [0.719, 6.55, 5.341], [4.26, 9.219, 10.474], [3.755, 4.588, 6.424], [1.945, 3.044, 14.582], [2.544, 9.824, 8.499], [3.454, 4.271, 7.988], [0.99, 10.152, 13.392], [7.463, 6.754, 8.51], [4.962, 2.294, 12.757], [7.422, 1.973, 12.388], [3.888, 0.28, 6.504], [4.923, 3.544, 5.926], [3.224, 8.665, 9.38], [9.679, 10.195, 7.781], [9.73, 5.009, 14.34], [3.567, 1.709, 21.505], [0.842, 1.7, 21.7], [4.972, 6.95, 21.995], [3.6, -0.048, 23.456], [8.851, -0.048, 23.456], [6.369, 3.648, 17.179], [6.734, -0.111, 16.006], [0.835, 5.197, 21.704], [8.845, 3.451, 23.471], [1.923, 9.06, 18.482], [4.913, 3.355, 19.838], [7.544, 7.132, 18.974], [4.839, 6.912, 19.916], [10.218, 3.447, 21.995], [3.595, 3.449, 23.466], [1.161, -0.055, 23.515], [3.447, 6.512, 11.415], [3.559, 5.194, 21.508], [10.362, 5.156, 17.67], [8.809, 5.195, 21.51], [3.802, 5.125, 19.414], [8.818, 1.711, 21.51], [0.842, 8.695, 21.696], [10.044, 7.027, 19.718], [4.596, -0.081, 19.817], [2.309, 1.7, 23.088], [8.848, 6.948, 23.461], [7.623, 7.694, 16.134], [6.407, 6.955, 23.525], [3.641, 8.49, 19.353], [8.503, 9.4, 15.844], [7.374, 3.635, 15.379], [9.78, 3.512, 19.934], [4.971, 3.451, 21.995], [7.56, 1.703, 23.092], [6.088, 8.7, 21.703], [9.955, -0.122, 19.867], [4.078, 1.102, 17.661], [6.813, 1.806, 17.931], [1.695, 1.323, 19.177], [2.444, 3.69, 19.735], [5.008, 8.601, 17.799], [1.157, 6.948, 23.52], [5.814, 0.054, 17.837], [6.411, -0.049, 23.518], [10.223, 6.946, 21.992], [6.404, 3.451, 23.524], [8.792, 8.708, 19.44], [4.977, -0.047, 21.991], [3.596, 6.948, 23.462], [7.555, 5.2, 23.095], [6.092, 1.704, 21.702], [3.557, 1.86, 19.48], [6.085, 5.203, 21.709], [0.67, 0.106, 18.024], [3.566, 8.698, 21.507], [8.77, 5.36, 19.029], [6.118, 6.884, 17.394], [9.766, 9.014, 17.458], [2.308, 8.695, 23.087], [3.211, 0.718, 14.229], [8.818, 8.698, 21.508], [8.392, 1.871, 19.323], [1.154, 3.447, 23.521], [10.228, -0.053, 21.99], [7.558, 8.7, 23.089], [7.599, 5.38, 17.16], [5.427, 6.509, 15.468], [2.304, 5.195, 23.092], [7.422, -0.325, 19.058], [3.069, 1.974, 15.996], [3.618, 4.763, 13.244], [5.065, 5.14, 17.794], [9.214, 10.322, 12.02], [0.815, 4.427, 15.652], [2.628, 6.646, 18.767], [9.016, 0.558, 14.557], [9.826, 4.944, 12.269], [2.822, 2.565, 12.816], [1.899, 6.148, 15.805], [1.522, 0.723, 16.412], [0.817, 3.237, 18.566], [2.275, 3.457, 17.054], [9.41, 8.658, 14.205], [0.988, 7.182, 17.542], [9.739, 1.712, 17.906], [3.499, 6.806, 14.564], [6.802, 1.775, 14.531], [5.065, 2.613, 15.856], [7.733, 5.772, 14.903], [7.544, 3.75, 19.036]]}, "notes_on_the_results": {"known_limit": "Where our DFT code holds a lanthanide's 4f shell in the core, it uses pslibrary's PAW files with an added f projector. That projector was set by agreement with VASP, so a repeat in VASP isn't wholly independent. "}, "run_times": ["melt and quench of 2 cells with the learned potential PET-MAD, 64 runs (164 atoms): 1,991 to 6,834 s each on 4 vCPUs (AMD EPYC, Intel Xeon).", "r²SCAN relaxation in our DFT code, 128 runs (164 atoms): 151 to 884 s each on 16 vCPUs (AMD EPYC, Intel Xeon).", "HSE06 single point in our DFT code, 4 runs (164 atoms): 485 to 964 s each on 16 vCPUs (AMD EPYC, Intel Xeon)."]}